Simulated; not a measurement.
{"formula": "Rb2PuI6", "space_group": "P-1", "property": "relaxed structure and formation energy", "method": {"name": "r²SCAN+rVV10", "program": "dft", "known_error": "On compounds of Pa to Cm in our tests, with or without rVV10, it missed over 50 measured formation enthalpies by 0.07 to 0.08 eV per atom and 147 volumes by 2.2% on average."}, "notes": ["The values with spin–orbit coupling rest on a further run, with no atom moved and the spins started along c. All the others leave it out. With Pa to Cm we haven't tested the coupling's effect on the formation energy against measurement, and it can differ much between functionals and between programs.", "The hull is built from a list of measured and predicted phases of these elements, in the same method. Most of those were relaxed by a learned potential and then loosely by DFT, which in a few left the potential's cell as it was.", "In our tests the cohesive energies of Th to Cm missed by up to 1 eV per atom.", "The density takes Pu's mass number as 244.", "A label such as I1 counts that element's sites, in the structure's order.", "The formation energy is relative to bcc Rb, distorted δ-Pu (not its usual form, antiferromagnetic in r²SCAN+rVV10, unlike the real metal) and solid I₂.", "A partly filled 5f shell has several states in r²SCAN, and a calculation can end in one that is up to 0.1 eV per atom above the lowest, with another gap and another ranking of the magnetic orders. An order of the 5f electrons can distort a crystal far more here than it really does: in our tests it strained a cubic one by 3.5%.", "The moments on plutonium are the spins alone, without the orbital moment, which opposes the spin and is usually as large or larger. The real moments on plutonium, and their order, may be quite different, or they may vanish.", "Plutonium has no stable isotope, so this crystal is radioactive.", "Its gap is called direct or indirect in the zone of the magnetic cell, which is twice as large as the crystal's primitive cell and folds its bands. r²SCAN puts the filled 5f levels of plutonium too high and the empty ones too low, so the real gap may be much wider than r²SCAN's, as it was by 1.5 to 2 eV in our tests of three dioxides.", "r²SCAN+rVV10 can choose the wrong magnetic order, or give one to a crystal that really has none."], "caution": "Some of these results are doubtful; see the notes after them.", "values": {"formation_energy_eV_per_atom": -1.419, "energy_above_hull_meV_per_atom": 13, "cohesive_energy_eV_per_atom": 2.98, "band_gap_eV": 0.62, "gap_is_direct": false, "least_direct_gap_eV": 0.74, "density_g_per_cm3": 4.96, "volume_Å3_per_atom": 43.79, "magnetic_order": "antiferromagnetic", "kind_of_order_is_decided_in_this_method": true, "net_moment_μB_per_formula_unit": 0.0, "formation_energy_with_spin_orbit_eV_per_atom": -1.418, "band_gap_with_spin_orbit_eV": 0.66, "dimensions_of_bonding": 3, "is_polar": false, "nearest_neighbours_Å": {"Pu–I": 2.98, "Rb–I": 3.74}, "neighbours": {"Rb": "8 I at 3.74 to 4.09 Å [2 more I at 4.52 to 4.54 Å]", "Pu": "6 I (4 at 2.98 and 2 at 3.01 Å) [PuI₆ octahedron]", "I1": "1 Pu at 2.98 Å and 2 Rb at 3.74 and 3.78 Å", "I2": "1 Pu at 3.01 Å and 4 Rb at 3.94 to 4.09 Å", "I3": "1 Pu at 2.98 Å and 2 Rb at 3.75 and 3.79 Å"}, "lowest_mixture_of_other_formulas": [{"formula": "Rb2PuI5", "space_group": "Pnma", "share_of_atoms": 0.667, "formation_energy_eV_per_atom": -1.611, "structure_is_by_analogy": true}, {"formula": "RbI3", "space_group": "Pnma", "share_of_atoms": 0.222, "formation_energy_eV_per_atom": -0.905, "structure_is_from": "the Materials Project"}, {"formula": "PuI3", "space_group": "Cmcm", "share_of_atoms": 0.111, "formation_energy_eV_per_atom": -1.414, "structure_is_from": "the Materials Project"}], "energy_above_that_mixture_meV_per_atom": 13}, "structure": {"cell": {"a": 7.984, "b": 8.072, "c": 8.249, "alpha": 117.73, "beta": 118.81, "gamma": 90.2}, "sites": [["Rb", "2i", 0.2557, 0.7472, 0.5002], ["Pu", "1a", 0, 0, 0], ["I", "2i", 0.2007, 0.3164, 0.0064], ["I", "2i", 0.2336, 0.2498, 0.4919], ["I", "2i", 0.3176, 0.8047, 0.0104]], "relaxed_in": "r²SCAN+rVV10", "before_relaxation": {"source": "a calculated one, made by putting other elements into a structure from the Materials Project or the Crystallography Open Database and relaxing it with the learned potential PET-OMat", "space_group": "R-3", "cell": {"a": 8.962, "c": 22.941}, "sites": [["Rb", "6c", 0, 0, 0.3297], ["Pu", "3a", 0, 0, 0], ["I", "18f", 0.0071, 0.2762, 0.0768]]}}, "notes_on_the_results": {"notes": ["DFT reaches this structure both by itself and after a learned potential has taken the relaxation's first steps. No distortion of lower symmetry was looked for, except any that an order of spins or orbitals brings, so the crystal may be unstable against one.", "The crystal's relaxation began in space group R-3 with 9 atoms in the primitive cell, and didn't keep that symmetry.", "Another structure of this formula, one from Alexandria in space group P2_1/c, lies 6 meV per atom below the crystal. That structure has a formation energy of −1.425 eV per atom and 44.1 Å³ per atom, and is listed with 18 atoms in its primitive cell. On its own mesh of k-points, that structure's gap is 0.7 eV in r²SCAN+rVV10 (a full calculation may find another magnetic order, and a gap that differs by about 1 eV).", "Spin–orbit coupling changes the gap by at most a third, and on average narrows the direct gaps by under a third of the least one, so the bands are taken not to be inverted by it. Its band edges weren't searched for again with spin–orbit coupling, so its gap with that may be too wide."]}, "run_times": {"relaxation_and_ground_state": ["r²SCAN+rVV10 single point, 9 runs (spin-polarised): from 43 s (9 atoms, 4×4×4 k-mesh, light settings) to 5.6 min (9 atoms, 128 k-points) on 4 vCPUs, summing to 23 min.", "r²SCAN+rVV10 single point, 9 runs (spin-polarised): from 23 s (9 atoms, 50 k-points, light settings) to 3.8 min (9 atoms, 128 k-points) on 16 vCPUs, summing to 12 min.", "r²SCAN+rVV10 single point (18 atoms, 32 k-points, spin-polarised, light settings): 16 s on one H100 GPU.", "r²SCAN+rVV10 relaxation, 6 runs (spin-polarised): from 92 s (9 atoms, 98 k-points, 2 steps) to 24 min (18 atoms, 24 k-points, 26 steps) on 16 vCPUs, summing to 46 min.", "r²SCAN+rVV10 relaxation, 2 runs (9 atoms, spin-polarised): 97 s (3×3×3 k-mesh, 3 steps) and 26 min (16 k-points, 14 steps) on 4 vCPUs (AMD EPYC).", "r²SCAN+rVV10 relaxation (18 atoms, 24 k-points, spin-polarised, 26 steps): 51 min on 32 vCPUs (AMD EPYC).", "r²SCAN+rVV10 relaxation (18 atoms, 24 k-points, spin-polarised, 6 steps): 45 s on one H100 GPU.", "r²SCAN+rVV10 relaxation, with its SCF unconverged (18 atoms, 24 k-points, spin-polarised): 4.3 min on 16 vCPUs (AMD EPYC).", "r²SCAN+rVV10 single point with band energies, 2 runs (18 atoms, 64 k-points, spin-polarised): 2.7 min (bands at 74 k-points) and 4.9 min (bands at 133 k-points) on 16 vCPUs (AMD EPYC).", "r²SCAN+rVV10 single point with band energies (18 atoms, 18 k-points, bands at 12 k-points, spin-polarised): 6.2 min on 4 vCPUs (Intel Xeon 6975P-C).", "r²SCAN+rVV10+SOC single point with band energies (18 atoms, 18 k-points, bands at 12 k-points): 27 min on 16 vCPUs (AMD EPYC 9R45).", "Together these used 57 vCPU-hours and 61 s of an H100."]}}